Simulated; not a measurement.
{"film": "amorphous In–Ga–Zn oxide (In:Ga:Zn = 5:1:3)", "defect": "an oxygen vacancy", "method": "Plane-wave PAW DFT in VASP 6.6.1, with the potentials In_d, Ga_d_GW, Zn, O and H, at 450 eV, in a periodic amorphous cell of about 72 metal atoms, made self-consistent at the one k-point (¼, ¼, ¼). Each run begins with a rough one in PBEsol, which in a charged cell gives a BRMIX warning, as it starts from neutral atoms. Every run is a single point at a structure that r²SCAN relaxed in our DFT code, in a cell that a learned potential had quenched. A defect's structure is a minimum from a search about one site. It needn't be the lowest there, nor its charge the stable one. The cell has one defect for about 100 O, and a uniform background cancels any charge. Its O are matched to the perfect film's by the least movement, which also names any vacant site, and a distance from the defect is from the nearest of that site and its H. r²SCAN and LAK are meta-GGAs, and HSE06 is a screened hybrid. A quadrupole coupling, as NMR sees it, is C_Q = eQV_zz/h, where V_zz is the largest principal value in size of the electric field gradient at the nucleus, with the atoms at rest and no spin. η is that tensor's asymmetry, from 0 to 1, and near 1 the sign of C_Q means little. Q is 2.85783 for ²H, −25.58 for ¹⁷O, 772 for ¹¹⁵In, 107 for ⁷¹Ga and 122 for ⁶⁷Zn, in mb (Pyykkö, Mol. Phys. 116, 1328, 2018), the last good to 8%. The cores are frozen, so their polarisation is left out. The atoms described are any H, any hydroxyl's O, the nearest metal to any H on metal and, where electrons are trapped, the nearby metal or pair of metals whose spheres gain most s electrons in r²SCAN. Beside an H, those must also match the metals that hold the electrons in our DFT code. If that leaves no O or no metal, the most changed one is added, which is that within 4 Å whose 1s level the defect moves most, up or down. In, Ga and Zn count as bonded to O within 2.65, 2.35 and 2.5 Å, and to H within 2.45, 2.2 and 2.25, and H to O within 1.3.", "film's_making": "The film is modelled by 6 cubic, periodic and stoichiometric cells of 168 atoms, with no surface and no hydrogen of their own. A learned potential cooled each from a melt, at 10 K/ps from 1,900 to 700 K, at no pressure. 2 more of this film's cells were dropped for beginning to crystallise. r²SCAN relaxed the cells to zero pressure, though a cube keeps a shear stress of about 1 GPa, and aged them: it put a vacancy (neutral, and +2) or a proton at each O, or a hydride beside each metal atom, relaxed, undid that and relaxed again, and kept any form that was over 0.04 eV lower with no O–O or metal–metal bond. A wider search can still find lower ones. A sputtered or ALD film isn't made so, and its structure may differ.", "known_errors": "Against PySCF's r²SCAN with all electrons in 11 small molecules, the gradients at In, Ga and Zn were on average 10 to 12% too small with the usual potentials, and 2 to 4% with semicore ones, which free the next s and p shells. With either they were about 4% too small at O, and 3% too large at H. In four cells of amorphous InGaZnO₄, semicore potentials raised In's by 10%, Ga's by 9% and Zn's by 4%. No value here is corrected for that. In five defects' cells with the usual potentials, a cutoff of 600 eV or four k-points moved an element's in r²SCAN by under 1% on average. No larger cell was tried, and no second code has repeated a film.", "lab_check": "Against seven measured couplings of Zn, Ga and O in crystalline oxides and hydroxides, r²SCAN's median miss was 20%, which misses our bar of 15%, LAK's 20% and HSE06's 18%. r²SCAN's were 20 to 26% too small at three Ga, 43% at the one Zn, and up to 17% too large at three O. With semicore potentials, which we tried afterwards, its median miss was 18%. We found none at In or H, or in a film.", "series": "Quadrupole couplings: oxygen vacancies in amorphous In–Ga–Zn oxide (In:Ga:Zn = 5:1:3)", "cell": {"name": "cell 2, site 151", "atoms_with_no_defect": "In40 Ga8 Zn24 O96", "side_Å": 12.97, "film's_density_g/cm³": 6.31}, "charge": "0", "metals_about_the_vacant_site_in_the_perfect_film": "GaZn2", "atoms_within_4_Å_of_the_defect_or_described_below,_by_their_numbers_in_this_cell,_xyz_in_Å": "the vacant site: 0.00 0.00 0.00; Ga 43: 0.62 -1.33 -0.54; Zn 64: 0.94 1.36 -0.38; Zn 67: -0.98 0.28 1.49; O 83: -0.87 -2.18 -1.32; O 162: 1.50 -2.30 0.91; O 81: -2.07 1.22 -1.61; In 8: -2.45 -0.80 -1.45; O 101: -0.83 -1.39 2.50; O 93: 1.91 -1.66 -1.84; O 122: 1.80 2.39 1.06; O 104: 2.50 1.22 -1.74; O 109: -2.66 1.24 1.46; O 136: 0.35 2.84 -1.63; Ga 42: 2.70 -1.13 1.79; Zn 51: 0.84 2.14 2.68; O 157: 1.89 -0.04 3.04; Ga 44: 2.07 -0.21 -2.92; O 153: 0.46 0.36 -3.55; O 145: -0.73 1.26 3.38; O 133: -3.41 -1.46 0.55; In 29: -0.87 1.98 -3.20; Zn 49: 0.29 -3.08 2.40; O 73: 3.87 -0.34 0.56; In 36: -3.02 2.54 -0.22", "nuclei": [{"nucleus": "¹⁷O of atom 93", "is": "the most changed O within 4 Å", "neighbours_(and_how_many_O_each_metal_has)": "Ga at 1.82 Å (4 O), Ga at 1.87 Å (3 O), Zn at 2.04 Å (5 O)", "from_the_defect_Å": 3.13, "in_the_perfect_film": "Ga at 1.82 Å (4 O), Ga at 1.83 Å (4 O), Zn at 2.05 Å (5 O)", "moved_from_there_Å": 0.04, "in_the_perfect_film_in_r²SCAN": {"C_Q_MHz": 5.73, "η": 0.38}, "C_Q_MHz": {"r²SCAN": 5.7, "LAK": 5.37, "HSE06": 5.9}, "η": {"r²SCAN": 0.21, "LAK": 0.24, "HSE06": 0.21}}, {"nucleus": "⁷¹Ga of atom 43", "is": "a metal with a share of the trapped electrons", "neighbours": "O at 1.87, 1.88 and 1.95 Å; nearest metal Zn at 2.72 Å", "from_the_defect_Å": 1.56, "in_the_perfect_film": "O at 1.83, 1.85, 1.86 and 1.90 Å; nearest metal Ga at 3.08 Å", "moved_from_there_Å": 0.31, "s_electrons_gained_in_r²SCAN": 0.06, "in_the_perfect_film_in_r²SCAN": {"C_Q_MHz": 16.6, "η": 0.29}, "C_Q_MHz": {"r²SCAN": 14.0, "LAK": 14.0, "HSE06": 14.9}, "η": {"r²SCAN": 0.1, "LAK": 0.21, "HSE06": 0.15}}], "other_atoms_within_4_Å": {"columns": "the atom (and its neighbours), its distance from the defect in Å, C_Q in MHz in the perfect film in r²SCAN, the same here in r²SCAN, LAK and HSE06, and η here in r²SCAN", "rows": ["Zn 64 (3 O, was 4 O) 1.70 17.9 14.2 15.0 14.8 0.21", "Zn 67 (3 O, was 4 O) 1.81 29.5 -24.2 -24.5 -24.8 0.56", "O 83 (In2Ga) 2.69 4.37 4.70 4.34 4.93 0.33", "O 162 (InGa2Zn) 2.89 3.06 3.25 3.15 3.33 0.17", "O 81 (In3) 2.89 6.34 5.91 5.48 6.20 0.51", "In 8 (5 O) 2.96 279 302 299 319 0.15", "O 101 (In2Zn2) 2.98 2.50 2.49 2.34 2.59 0.62", "O 122 (GaZn2) 3.17 5.11 5.19 4.86 5.34 0.56", "O 104 (GaZn3) 3.28 -1.59 -1.61 -1.54 -1.71 0.71", "O 109 (In3Zn) 3.28 2.25 2.59 2.48 2.65 0.73", "O 136 (In2Zn2) 3.29 1.83 -1.60 -1.51 -1.75 0.63", "Ga 42 (4 O) 3.43 -12.0 -10.5 -10.7 -10.9 0.37", "Zn 51 (4 O) 3.53 40.6 40.6 41.6 41.6 0.42", "O 157 (InGaZn2) 3.58 -4.43 -4.25 -4.10 -4.39 0.68", "Ga 44 (4 O) 3.58 16.8 16.6 16.6 17.1 0.24", "O 153 (In2Ga) 3.60 -4.55 -4.49 -4.25 -4.67 0.95", "O 145 (In2Zn2) 3.68 -3.56 -3.88 -3.75 -3.95 0.93", "O 133 (In4) 3.75 -1.59 -1.55 -1.46 -1.65 0.79", "In 29 (6 O, was 5 O) 3.87 -177 -174 -172 -185 0.86", "Zn 49 (5 O) 3.92 19.0 18.5 19.0 18.7 0.50", "O 73 (Ga2Zn2) 3.93 3.23 3.20 3.08 3.28 0.74", "In 36 (6 O) 3.95 124 -131 -130 -140 0.89"]}, "run_times": ["r²SCAN ground state, with core levels and field gradients, in VASP, 2 runs (167 to 168 atoms): 593 to 989 s each on 16 vCPUs (AMD EPYC, Intel Xeon).", "LAK ground state, with core levels and field gradients, in VASP (167 atoms): 844 s on 16 vCPUs (Intel Xeon).", "HSE06 ground state, with core levels and field gradients, in VASP (167 atoms): 4,531 s on 16 vCPUs (AMD EPYC)."]}